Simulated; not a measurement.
{"formula": "Zr8RhPd3", "space_group": "P4/mmm", "property": "phonon-limited electrical resistivity", "method": {"name": "Harmonic phonons and their coupling to the electrons by linear response in r²SCAN, without spin–orbit coupling, and then the Boltzmann equation, whose result our own script scales to the converged plasma energy", "program": "dft", "known_error": "In our tests it gave 0.35 to 1.6 times the measured resistivities of 37 compounds, and typically 0.85 times."}, "notes": ["Its metals are perfectly ordered here, and a real alloy of them may not be. The resistivity is the ordered model's. Scattering by disorder is left out, and can far outweigh the phonons', so the disordered alloy's may be many times higher.", "The mesh of phonons stands for a supercell 13 Å wide. The electrons' smearing of 0.4 eV, with which the phonons were calculated, can hide a weak charge-density wave. For the sums over the Fermi surface, the phonons and their coupling were interpolated onto a much denser mesh.", "The resistivity that is given without an axis is the inverse of the conductivity's mean over directions, the mean free path is a mean too, and the plasma energy a root mean square.", "In our tests on 20 superconductors, λ in r²SCAN was typically 1.5 times the value inferred from experiment."], "values": {"resistivity_300K_microohm_cm": 33, "resistivity_by_axis_300K_microohm_cm": {"a": 27, "c": 58}, "resistivity_rise_300K_percent_per_K": 0.35, "resistivity_77K_microohm_cm": 6.2, "resistivity_of_8nm_wire_along_best_of_three_axes_300K_microohm_cm": 40, "current_weighted_mean_free_path_300K_nm": 5.3, "drude_lifetime_300K_fs": 9.4, "electronic_thermal_conductivity_by_wiedemann_franz_300K_W_per_m_K": 22, "plasma_energy_eV": 4.0, "plasma_energy_by_axis_eV": {"a": 4.4, "c": 3.0}, "root_mean_square_fermi_speed_1e6_m_per_s": 0.42, "states_of_both_spins_at_fermi_level_per_eV_per_atom": 0.68, "electron_phonon_coupling_lambda": 0.5, "transport_electron_phonon_coupling": 0.48, "phonon_energy_below_which_half_of_the_transport_coupling_lies_meV": 10, "phonon_energy_below_which_half_of_the_resistivity_at_77K_lies_meV": 9.8}, "structure": {"cell": {"a": 3.322, "c": 21.574}, "sites": [["Zr", "2g", 0, 0, 0.1693], ["Zr", "2g", 0, 0, 0.327], ["Zr", "2h", 0.5, 0.5, 0.0752], ["Zr", "2h", 0.5, 0.5, 0.4212], ["Rh", "1a", 0, 0, 0], ["Pd", "1b", 0, 0, 0.5], ["Pd", "2h", 0.5, 0.5, 0.2483]], "relaxed_in": "r²SCAN", "starting_structure": "a guess, made by putting other elements into another crystal's structure, and relaxing or resizing it with learned potentials"}, "ground_state": {"method": "r²SCAN", "program": "dft", "energy_above_hull_meV_per_atom": 3, "magnetic_order": "none"}, "notes_on_the_results": {"notes": ["In μΩ cm, the resistivity is 1207 times the transport coupling, λ_tr, over the square of the plasma energy in eV, times 0.97 for how fully 300 K excites the phonons, and times 0.93 for the rest: the current favours the states that scatter least, and the bands change within kT of the Fermi level. The rise with temperature and the value at 77 K are by Ziman's formula, which at 77 K lay 10 to 80% above the full Boltzmann equation in our tests.", "The wire is a square one along a, the best of three directions at right angles, whose walls scatter every electron diffusely. Wires in other directions may differ: in our two tests on cubic metals, they gave up to 7% more in NiAl, and about twice as much in ReO₃.", "The mean free path isn't scaled to the converged plasma energy, and its convergence with the mesh for the Fermi surface wasn't checked. With an eighth of the points on the mesh for the Fermi surface, the resistivity comes out 2% higher, and changes by up to 2% along single directions, and the wire's differs by 1%. The full mesh's density of states is within 3% of the converged one. The phonons' own mesh wasn't refined. At q = (0, 0, 0.5), q = (0.5, 0, 0.5) and q = (0.5, 0.5, 0.5) in the reciprocal axes of the cell that is given, where a distortion would double the primitive cell, the phonons are merely interpolated, so an instability there could be missed."]}, "run_times": {"this_property": ["r²SCAN single point, 2 runs (12 atoms): 8 s (50 k-points) and 29 s (484 k-points) on 4 vCPUs (Intel Xeon).", "r²SCAN relaxation (12 atoms, 162 k-points, 5 steps): 17 s on 16 vCPUs (Intel Xeon).", "r²SCAN DFPT electron–phonon coupling with its ground state, Boltzmann resistivity and Eliashberg equations (12 atoms, 128 k-points, 16-point q-mesh, 3,456-point fine k- and q-mesh): 41 min on 60 vCPUs (Intel Xeon).", "Together these used 41 vCPU-hours."]}}